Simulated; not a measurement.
{"title": "Ga (second layer) + Ge (top layer) → Ga (top layer) + Ge (second layer), on Ge(001)-2×1", "sort": "direct exchange between the top two layers", "process": "epitaxy on Ge from the vapour, or its doping, pretreatment or contamination", "equation": "Ga (second layer) + Ge (top layer) → Ga (top layer) + Ge (second layer)", "surface": "Ge(001)-2×1: rows of dimers, eight to a cell. It is clean.", "series": [{"series": "direct exchange between the top two layers, as the dopant changes (crystal: Ge; face: (001)-2×1; cover: none)", "what_changes": "the dopant", "here": "Ga"}, {"series": "direct exchange between the top two layers, as the crystal changes (dopant: Ga; face: (001)-2×1; cover: none)", "what_changes": "the crystal", "here": "Ge"}], "method": {"slab": "The slab has 7 atomic layers, and was built at the bulk's r²SCAN+rVV10 lattice constants. Its lowest two layers are held, as is the underside's ending of H. The top's reconstruction and cover were chosen, and weren't tested against others. For this record DFT relaxed all but the 64 held atoms of the slab's 144 (GaGe₁₁₁H₃₂), in a periodic cell of 16.00 by 16.00 Å at 90° (2.56 nm²) that is 22.5 Å high.", "dft": "Plane-wave PAW DFT in our DFT code, with a cutoff of 510 eV (around which the plane waves fade out), the single k-point (0.25, 0.25), Gaussian smearing of 0.02 eV and a dipole correction. Structures were converged on r²SCAN+rVV10's own forces, to 0.03 eV/Å unless a doubt says otherwise, by our optimiser, in which a learned potential only chooses the next point. Each energy is then a single point with a search for lower electronic states, magnetic ones included. The values in HSE06-D3(BJ), rev-vdW-DF2 and RPBE are such single points on r²SCAN+rVV10's structures, and not those methods' own minima or saddles. RPBE has no dispersion term, so can put a state that dispersion binds, as it does a large adsorbed molecule, far too high.", "search": "Paths were searched with the potential PET-MAD (PET-MAD-S 1.6, learned from r²SCAN without spin), with D3(BJ) added. It relaxed 32 chains of images to 2 given ends, and found 30 paths, repeats included. 7 of the lowest paths were then tried in DFT. The record gives one that runs downhill from the gas if there is one, and otherwise the lowest, preferring those without side reactions. Each saddle has a negative curvature in DFT, and was followed down on both sides. A lower path, or another reaction altogether, may exist.", "zero_point_terms": "They are harmonic, from the vibrations of 7 atoms at and around the reacting bonds, with all the others held. Each is for r²SCAN+rVV10's own states, and needn't suit a method whose value is between others.", "warnings": "The optimiser's points go through the program's interface for dynamics, which can warn of a trajectory's energy whenever the search jumps to an unrelated structure. A real change of electronic state at a given structure shows against its single point, and is then listed as a doubt."}, "known_errors": ["This sort of step hasn't been checked against measurements. Where 17 of our saddles' energies from the gas were set against experiments, mostly for small molecules on silicon and metals, r²SCAN+rVV10 was off by 0.38 eV on average (70% of their mean size), and too low in 16. On the same structures the error was 0.30 eV (55%) in rev-vdW-DF2, 0.28 eV (51%) in RPBE.", "In 94 random steps of this kind, a second search with two to four times the tries found a path more than 0.1 eV lower, or one with no barrier, in 6, where barriers averaged 1.0 eV. Six slower ones hadn't ended, and neither search can find a mechanism that wasn't among its routes.", "On our structures, mostly of non-metals, VASP's single points repeated 133 of r²SCAN+rVV10's barriers to 0.008 eV on average (1% of their mean size), and 159 reaction energies to 0.012 eV (1%). A finer k-mesh moved such values by under 0.01 eV on average (under 1%), and by 0.17 eV at most.", "Energies are electronic ones, extrapolated to no smearing, with no zero-point, thermal or entropy terms and no spin–orbit coupling. They hold for this slab and coverage, and the slab's size wasn't varied for this case."], "reacting_bonds": {"site_and_mechanism": "the two bonded atoms swap places directly, with no adatom or vacancy to help"}, "outcome": "7 saddles were found on the path.", "values": [{"quantity": "barrier", "definition": "The energy of saddle 2 less that of the surface before the step. It's the path's largest rise from a minimum to a later saddle. In HSE06-D3(BJ), another of the path's saddles or minima gives a larger value, which is the one given.", "eV": {"r²SCAN+rVV10": 1.17, "HSE06-D3(BJ)": 1.26, "rev-vdW-DF2": 0.78, "RPBE": 0.71}, "agreement": "The slab's 3 methods with dispersion span 0.48 eV, or 41% of r²SCAN+rVV10's value.", "zero_point_term_to_add_eV": {"r²SCAN+rVV10": -0.03}}, {"quantity": "reverse barrier", "definition": "The energy of saddle 2 less that of the path's end. It's the largest such rise on the way back from the path's end. In HSE06-D3(BJ), rev-vdW-DF2 and RPBE, another of the path's saddles or minima gives a larger value, which is the one given.", "eV": {"r²SCAN+rVV10": 1.43, "HSE06-D3(BJ)": 1.52, "rev-vdW-DF2": 1.16, "RPBE": 1.21}, "agreement": "The slab's 3 methods with dispersion span 0.36 eV, or 25% of r²SCAN+rVV10's value.", "zero_point_term_to_add_eV": {"r²SCAN+rVV10": -0.03}}, {"quantity": "reaction energy", "definition": "The energy of the path's end less that of the surface before the step. It's negative where the step releases energy. The product is the minimum in which this path ends, and may not be the lowest.", "eV": {"r²SCAN+rVV10": -0.26, "HSE06-D3(BJ)": -0.24, "rev-vdW-DF2": -0.28, "RPBE": -0.31}, "agreement": "The slab's 3 methods with dispersion agree on the sign, and span 0.04 eV, or 15% of r²SCAN+rVV10's value. RPBE, without dispersion, has the same sign as r²SCAN+rVV10.", "zero_point_term_to_add_eV": {"r²SCAN+rVV10": 0.0}}, {"quantity": "reaction energy to the lowest product found", "definition": "The same equation's energy, to the lowest product of a separate search over sites and conformers, which was built by rule and relaxed by DFT. No path to that product was calculated. This case's series take this value. In it Ga23 is bonded to Ge19, Ge7 and Ge8; Ge7 is bonded to Ge11, Ga23, Ge38 and Ge39.", "eV": {"r²SCAN+rVV10": -0.42, "HSE06-D3(BJ)": -0.43, "rev-vdW-DF2": -0.36, "RPBE": -0.4}, "agreement": "The slab's 3 methods with dispersion agree on the sign, and span 0.07 eV, or 17% of r²SCAN+rVV10's value. RPBE, without dispersion, has the same sign as r²SCAN+rVV10."}], "rate_constants": {"about": "log₁₀ of rates in s⁻¹ over one saddle at one site, by harmonic transition-state theory. Each takes its method's energies, and r²SCAN+rVV10's quantum vibrations of the atoms that the zero-point terms cover, with those under 50 cm⁻¹ raised to that. The spread is that of the methods with dispersion. It isn't the whole error, since tunnelling, other paths, anharmonic motion and the other atoms' entropy are left out. None is given where a barrier is too low for the theory, or from a molecule that the method binds by under 3kT. They haven't been checked against measurements, and aren't rates of growth or etching.", "tables": [{"of": "From the surface before the step over saddle 2. In HSE06-D3(BJ) another saddle or minimum gives a larger rise, so there the step is probably slower.", "rates": [{"celsius": 300, "log10_per_second": {"r²SCAN+rVV10": 3.3, "HSE06-D3(BJ)": 2.9, "rev-vdW-DF2": 6.7, "RPBE": 7.3}, "spread_in_decades": 3.8}, {"celsius": 400, "log10_per_second": {"r²SCAN+rVV10": 4.8, "HSE06-D3(BJ)": 4.5, "rev-vdW-DF2": 7.7, "RPBE": 8.2}, "spread_in_decades": 3.2}, {"celsius": 500, "log10_per_second": {"r²SCAN+rVV10": 5.9, "HSE06-D3(BJ)": 5.7, "rev-vdW-DF2": 8.5, "RPBE": 8.9}, "spread_in_decades": 2.8}]}, {"of": "Backwards from the path's end over saddle 2. In HSE06-D3(BJ), rev-vdW-DF2 and RPBE another saddle or minimum gives a larger rise, so there the step is probably slower.", "rates": [{"celsius": 300, "log10_per_second": {"r²SCAN+rVV10": 1.1, "HSE06-D3(BJ)": 0.9, "rev-vdW-DF2": 4.4, "RPBE": 4.7}, "spread_in_decades": 3.5}, {"celsius": 400, "log10_per_second": {"r²SCAN+rVV10": 3.0, "HSE06-D3(BJ)": 2.8, "rev-vdW-DF2": 5.7, "RPBE": 6.0}, "spread_in_decades": 2.9}, {"celsius": 500, "log10_per_second": {"r²SCAN+rVV10": 4.4, "HSE06-D3(BJ)": 4.2, "rev-vdW-DF2": 6.8, "RPBE": 7.0}, "spread_in_decades": 2.6}]}]}, "notes": ["HSE06-D3(BJ)'s values are less sure, since the program warned of intermediate 5 and saddle 6 (gap may close)."], "states": {"about": "All of these are r²SCAN+rVV10's, unless a key names another method. An atom's number is its place in the cell, and a bonded neighbour is any atom within about 1.3 times the sum of the covalent radii, which at a saddle can be a mere contact. Energies count from the surface before the step, with any arriving gas far away. An imaginary wavenumber is from DFT's curvature along a direction that the optimiser's model gave, so its size is a lower limit. Bader's charges are left out where their basins were doubtful, and on a slab with covalent bonds between like atoms, where their signs can mislead. Löwdin's are on another scale, and are too positive by the electrons that their orbitals miss, as their mean shows. Atoms' moments are Hirshfeld's. A slab's gap and edges are those of the whole thin slab at its k-points, surface states and underside included, so they aren't the material's own. Those points omit Γ, so they can overstate even the slab's gap, and serve only to compare states. The dipole is the whole cell's, and is positive where its positive end is on top.", "in_order": [{"state": "the surface before the step", "is": "a minimum", "energy_eV": 0.0, "bonded_neighbours_Å": {"Ga23": "Ge7 2.39, Ge11 2.41, Ge38 2.43, Ge39 2.63", "Ge11": "Ga23 2.41, Ge27 2.43, Ge12 2.51"}, "loewdin_charges_e": {"Ga23": -0.12, "Ge11": 0.19, "mean of all atoms": 0.03}, "moments_muB": {"cell": 1.0, "Ge8": 0.44}, "gap_eV": {"r²SCAN+rVV10": 0.47, "HSE06-D3(BJ)": 0.75}, "band_edges_from_the_vacuum_eV": {"r²SCAN+rVV10": {"highest_filled": -4.92, "lowest_empty": -4.45}, "HSE06-D3(BJ)": {"highest_filled": -4.99, "lowest_empty": -4.25}}, "dipole_e_Å": -0.05}, {"state": "the path's start", "is": "a minimum", "energy_eV": 0.0}, {"state": "saddle 1", "is": "a saddle", "energy_eV": 0.03, "imaginary_wavenumber_per_cm": 58, "bonded_neighbours_Å": {"Ga23": "Ge11 2.40, Ge7 2.41, Ge38 2.42, Ge39 2.58", "Ge11": "Ga23 2.40, Ge27 2.44, Ge12 2.53"}, "loewdin_charges_e": {"Ga23": -0.12, "Ge11": 0.19, "mean of all atoms": 0.03}, "moments_muB": {"cell": 1.0, "Ge7": 0.28, "Ge8": 0.26}, "gap_eV": {"r²SCAN+rVV10": 0.46, "HSE06-D3(BJ)": 0.69}, "dipole_e_Å": -0.03}, {"state": "intermediate 1", "is": "a minimum", "energy_eV": 0.01}, {"state": "saddle 2", "is": "a saddle", "energy_eV": 1.17, "imaginary_wavenumber_per_cm": 69, "bonded_neighbours_Å": {"Ga23": "Ge11 2.35, Ge7 2.38", "Ge11": "Ga23 2.35, Ge39 2.56, Ge27 2.57, Ge38 2.77, Ge12 3.04"}, "loewdin_charges_e": {"Ga23": 0.21, "Ge11": -0.01, "mean of all atoms": 0.03}, "moments_muB": {"cell": 1.0, "Ge12": 0.41}, "gap_eV": {"r²SCAN+rVV10": 0.31, "HSE06-D3(BJ)": 0.53}, "dipole_e_Å": -0.04, "other_bonds_since_the_reactants": "Ge11–Ge38 and Ge11–Ge39 formed, and Ga23–Ge38 and Ga23–Ge39 parted"}, {"state": "intermediate 2", "is": "a minimum", "energy_eV": 1.08, "other_bonds_since_the_reactants": "Ge11–Ge38 and Ge11–Ge39 formed, and Ge11–Ge12, Ga23–Ge38 and Ga23–Ge39 parted"}, {"state": "saddle 3", "is": "a saddle", "energy_eV": 1.08, "imaginary_wavenumber_per_cm": 29, "bonded_neighbours_Å": {"Ga23": "Ge11 2.37, Ge7 2.40, Ge8 3.08", "Ge11": "Ga23 2.37, Ge38 2.53, Ge39 2.57, Ge27 2.60"}, "loewdin_charges_e": {"Ga23": 0.22, "Ge11": -0.02, "mean of all atoms": 0.03}, "moments_muB": {"cell": 1.0, "Ge12": 0.48}, "gap_eV": {"r²SCAN+rVV10": 0.4, "HSE06-D3(BJ)": 0.63}, "dipole_e_Å": -0.06, "other_bonds_since_the_reactants": "Ge8–Ga23, Ge11–Ge38 and Ge11–Ge39 formed, and Ge11–Ge12, Ga23–Ge38 and Ga23–Ge39 parted"}, {"state": "intermediate 3", "is": "a minimum", "energy_eV": 1.03, "other_bonds_since_the_reactants": "Ge11–Ge38, Ge11–Ge39 and Ge12–Ga23 formed, and Ge11–Ge12 and Ga23–Ge38 parted"}, {"state": "saddle 4", "is": "a saddle", "energy_eV": 1.1, "imaginary_wavenumber_per_cm": 68, "bonded_neighbours_Å": {"Ga23": "Ge11 2.43, Ge7 2.51, Ge12 2.67, Ge8 3.03, Ge39 3.05, Ge24 3.09", "Ge11": "Ga23 2.43, Ge38 2.50, Ge27 2.60, Ge39 2.60"}, "loewdin_charges_e": {"Ga23": 0.1, "Ge11": 0.02, "mean of all atoms": 0.03}, "moments_muB": {"cell": 1.0, "Ge12": 0.15, "Ge11": 0.14}, "gap_eV": {"r²SCAN+rVV10": 0.21, "HSE06-D3(BJ)": 0.41}, "dipole_e_Å": -0.11, "other_bonds_since_the_reactants": "Ge8–Ga23, Ge11–Ge38, Ge11–Ge39, Ge12–Ga23 and Ga23–Ge24 formed, and Ge11–Ge12 and Ga23–Ge38 parted"}, {"state": "intermediate 4", "is": "a minimum", "energy_eV": 1.03, "other_bonds_since_the_reactants": "Ge11–Ge38, Ge11–Ge39, Ge12–Ga23 and Ga23–Ge24 formed, and Ge11–Ge12 and Ga23–Ge38 parted"}, {"state": "saddle 5", "is": "a saddle", "energy_eV": 1.09, "imaginary_wavenumber_per_cm": 18, "bonded_neighbours_Å": {"Ga23": "Ge11 2.43, Ge12 2.52, Ge24 2.95, Ge7 2.97", "Ge11": "Ga23 2.43, Ge38 2.50, Ge39 2.52, Ge27 2.77"}, "loewdin_charges_e": {"Ga23": 0.2, "Ge11": -0.01, "mean of all atoms": 0.03}, "moments_muB": {"cell": 1.0, "Ge8": 0.3, "Ge7": 0.23}, "gap_eV": {"r²SCAN+rVV10": 0.41, "HSE06-D3(BJ)": 0.63}, "dipole_e_Å": -0.05, "other_bonds_since_the_reactants": "Ge11–Ge38, Ge11–Ge39, Ge12–Ga23 and Ga23–Ge24 formed, and Ge7–Ga23, Ge11–Ge12, Ga23–Ge38 and Ga23–Ge39 parted"}, {"state": "intermediate 5", "is": "a minimum", "energy_eV": -0.16, "bonded_neighbours_Å": {"Ga23": "Ge12 2.51, Ge27 2.52, Ge11 2.53", "Ge11": "Ge38 2.47, Ge39 2.47, Ge7 2.54, Ga23 2.53"}, "loewdin_charges_e": {"Ga23": 0.14, "Ge11": -0.01, "mean of all atoms": 0.03}, "moments_muB": {"cell": 1.0, "Ge11": 0.12, "Ge27": 0.11}, "gap_eV": {"r²SCAN+rVV10": 0.17, "HSE06-D3(BJ)": 0.39}, "dipole_e_Å": -0.12, "other_bonds_since_the_reactants": "Ge7–Ge11, Ge11–Ge38, Ge11–Ge39, Ge12–Ga23 and Ga23–Ge27 formed, and Ge7–Ga23, Ge11–Ge12, Ge11–Ge27, Ga23–Ge38 and Ga23–Ge39 parted"}, {"state": "saddle 6", "is": "a saddle", "energy_eV": -0.14, "imaginary_wavenumber_per_cm": 99, "bonded_neighbours_Å": {"Ga23": "Ge27 2.48, Ge11 2.52, Ge12 2.53", "Ge11": "Ge38 2.47, Ge7 2.47, Ge39 2.48, Ga23 2.52"}, "loewdin_charges_e": {"Ga23": 0.13, "Ge11": -0.02, "mean of all atoms": 0.03}, "moments_muB": {"cell": 1.0, "Ge7": 0.16}, "gap_eV": {"r²SCAN+rVV10": 0.16, "HSE06-D3(BJ)": 0.36}, "dipole_e_Å": -0.13, "other_bonds_since_the_reactants": "Ge7–Ge11, Ge11–Ge38, Ge11–Ge39, Ge12–Ga23 and Ga23–Ge27 formed, and Ge7–Ga23, Ge11–Ge12, Ge11–Ge27, Ga23–Ge38 and Ga23–Ge39 parted"}, {"state": "intermediate 6", "is": "a minimum", "energy_eV": -0.25, "bonded_neighbours_Å": {"Ga23": "Ge27 2.44, Ge11 2.46, Ge12 2.53", "Ge11": "Ge7 2.44, Ge38 2.47, Ge39 2.50, Ga23 2.46"}, "loewdin_charges_e": {"Ga23": 0.12, "Ge11": -0.03, "mean of all atoms": 0.03}, "moments_muB": {"cell": 1.0, "Ge7": 0.46}, "gap_eV": {"r²SCAN+rVV10": 0.54, "HSE06-D3(BJ)": 0.82}, "dipole_e_Å": -0.05, "other_bonds_since_the_reactants": "Ge7–Ge11, Ge11–Ge38, Ge11–Ge39, Ge12–Ga23 and Ga23–Ge27 formed, and Ge7–Ga23, Ge11–Ge12, Ge11–Ge27, Ga23–Ge38 and Ga23–Ge39 parted"}, {"state": "saddle 7", "is": "a saddle", "energy_eV": -0.22, "imaginary_wavenumber_per_cm": 72, "bonded_neighbours_Å": {"Ga23": "Ge27 2.45, Ge11 2.47, Ge12 2.52", "Ge11": "Ge7 2.41, Ge38 2.47, Ge39 2.53, Ga23 2.47"}, "loewdin_charges_e": {"Ga23": 0.12, "Ge11": -0.04, "mean of all atoms": 0.03}, "moments_muB": {"cell": 1.0, "Ge7": 0.28, "Ge8": 0.25}, "gap_eV": {"r²SCAN+rVV10": 0.45, "HSE06-D3(BJ)": 0.69}, "dipole_e_Å": -0.05, "other_bonds_since_the_reactants": "Ge7–Ge11, Ge11–Ge38, Ge11–Ge39, Ge12–Ga23 and Ga23–Ge27 formed, and Ge7–Ga23, Ge11–Ge12, Ge11–Ge27, Ga23–Ge38 and Ga23–Ge39 parted"}, {"state": "the path's end", "is": "a minimum", "energy_eV": -0.26, "bonded_neighbours_Å": {"Ga23": "Ge27 2.45, Ge11 2.48, Ge12 2.51", "Ge11": "Ge7 2.40, Ge38 2.47, Ge39 2.56, Ga23 2.48"}, "loewdin_charges_e": {"Ga23": 0.12, "Ge11": -0.05, "mean of all atoms": 0.03}, "moments_muB": {"cell": 1.0, "Ge8": 0.42}, "gap_eV": {"r²SCAN+rVV10": 0.43, "HSE06-D3(BJ)": 0.7}, "dipole_e_Å": -0.07, "other_bonds_since_the_reactants": "Ge7–Ge11, Ge11–Ge38, Ge11–Ge39, Ge12–Ga23 and Ga23–Ge27 formed, and Ge7–Ga23, Ge11–Ge12, Ge11–Ge27, Ga23–Ge38 and Ga23–Ge39 parted"}]}, "structures": {"about": "Positions in Å of the reacting groups and the atoms that hold them, with the vacuum along +z. The slab is periodic in its plane, so two bonded atoms may be printed a cell apart. The minima and saddles are r²SCAN+rVV10's.", "the path's start": "Ge7 8.99 4.12 14.91; Ge8 11.41 4.00 15.24; Ge11 9.08 8.09 14.97; Ge12 11.46 8.05 15.74; Ga23 7.91 6.13 14.21; Ge24 11.94 6.15 14.15; Ge27 8.12 10.17 14.16; Ge38 5.95 6.02 12.78; Ge39 10.00 5.95 12.64", "saddle 1": "Ge7 8.88 4.00 15.04; Ge8 11.29 3.99 15.01; Ge11 9.03 8.01 15.01; Ge12 11.44 8.05 15.78; Ga23 7.92 6.04 14.20; Ge24 11.93 6.19 14.15; Ge27 8.13 10.09 14.13; Ge38 5.95 6.00 12.79; Ge39 9.98 6.02 12.63", "saddle 2": "Ge7 8.96 3.16 16.14; Ge8 11.12 3.89 14.97; Ge11 8.27 7.31 14.17; Ge12 10.95 7.92 15.47; Ga23 8.21 5.25 15.28; Ge24 11.97 6.05 14.18; Ge27 8.05 9.86 13.96; Ge38 6.13 6.10 12.89; Ge39 9.98 6.14 12.67", "saddle 3": "Ge7 9.15 3.23 16.26; Ge8 11.22 3.87 14.98; Ge11 7.97 7.13 13.99; Ge12 11.26 7.84 15.72; Ga23 8.64 5.46 15.53; Ge24 11.98 6.05 14.17; Ge27 8.04 9.72 13.99; Ge38 5.99 6.13 12.76; Ge39 9.94 6.13 12.67", "saddle 4": "Ge7 9.09 3.68 16.17; Ge8 11.25 3.83 15.01; Ge11 7.96 7.13 13.98; Ge12 11.54 7.69 15.84; Ga23 9.39 6.13 15.67; Ge24 12.07 5.97 14.15; Ge27 8.00 9.72 13.93; Ge38 6.00 6.14 12.78; Ge39 9.98 6.12 12.67", "saddle 5": "Ge7 8.79 4.11 15.75; Ge8 11.15 3.94 15.02; Ge11 8.00 6.91 13.95; Ge12 12.03 7.86 15.85; Ga23 9.69 6.94 15.69; Ge24 11.99 6.05 14.08; Ge27 8.07 9.67 14.00; Ge38 5.96 6.08 12.77; Ge39 9.98 6.14 12.57", "saddle 6": "Ge7 8.66 3.97 15.58; Ge8 11.05 4.03 14.88; Ge11 8.11 5.87 14.11; Ge12 11.54 8.00 15.82; Ga23 9.15 7.98 15.01; Ge24 11.96 6.18 14.15; Ge27 8.09 10.05 14.16; Ge38 6.02 6.00 12.80; Ge39 10.03 6.01 12.54", "saddle 7": "Ge7 8.90 4.00 14.96; Ge8 11.30 4.00 14.98; Ge11 8.03 6.10 14.17; Ge12 11.57 8.02 15.85; Ga23 9.16 8.09 15.11; Ge24 11.94 6.21 14.15; Ge27 8.10 10.09 14.19; Ge38 5.99 6.00 12.78; Ge39 10.00 6.01 12.59", "the path's end": "Ge7 8.99 4.01 14.82; Ge8 11.41 4.00 15.24; Ge11 8.02 6.10 14.16; Ge12 11.59 8.00 15.82; Ga23 9.19 8.08 15.08; Ge24 11.94 6.16 14.15; Ge27 8.09 10.09 14.19; Ge38 5.98 6.00 12.76; Ge39 10.03 6.00 12.59"}, "run_times": ["a run of our DFT code that needed more memory, 15 runs (144 atoms): 345 to 1,476 s each on 16 vCPUs (AMD EPYC, Intel Xeon).", "r²SCAN+rVV10 relaxation in our DFT code, with the learned potential PET-MAD choosing the steps, 3 runs (144 atoms): 221 to 630 s each on 32 vCPUs (AMD EPYC).", "r²SCAN+rVV10 single point in our DFT code, with a search for lower electronic states, 21 runs (144 atoms): 258 to 1,206 s each on 16 vCPUs (AMD EPYC, Intel Xeon).", "r²SCAN+rVV10 relaxation in our DFT code, with the learned potential PET-MAD choosing the steps, 3 runs (144 atoms): 560 to 634 s each on 16 vCPUs (AMD EPYC).", "search for the step's paths with the learned potential PET-MAD and D3(BJ) (144 atoms): 2,954 s on 16 vCPUs (Intel Xeon).", "r²SCAN+rVV10 search for saddles and their ends in our DFT code, with the learned potential PET-MAD choosing the steps (144 atoms): 21,476 s on 32 vCPUs (Intel Xeon).", "rev-vdW-DF2 single point in our DFT code, with a search for lower electronic states, 2 runs (144 atoms): 278 to 312 s each on 16 vCPUs (AMD EPYC).", "RPBE single point in our DFT code, with a search for lower electronic states, 2 runs (144 atoms): 160 to 265 s each on 16 vCPUs (AMD EPYC).", "HSE06-D3(BJ) single point in our DFT code, with a search for lower electronic states, 2 runs (144 atoms): 31 to 33 s each on one H200.", "rev-vdW-DF2 single points on 10 structures in our DFT code, with a search for lower electronic states (144 atoms): 3,019 s on 16 vCPUs (AMD EPYC).", "RPBE single points on 10 structures in our DFT code, with a search for lower electronic states (144 atoms): 3,824 s on 16 vCPUs (AMD EPYC).", "HSE06-D3(BJ) single points on 10 structures in our DFT code, with a search for lower electronic states (144 atoms): 333 s on one H200.", "r²SCAN+rVV10 force constants by finite differences in our DFT code, 11 runs (144 atoms): 951 to 3,903 s each on 32 vCPUs (AMD EPYC, Intel Xeon)."]}